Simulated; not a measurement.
{"formula": "BiTaO4", "space_group": "Pnna", "property": "relaxed structure and ground state", "method": {"name": "HSEsol", "program": "dft", "in_general": "The crystal is relaxed with density functional theory in a plane-wave PAW code, using HSEsol, a hybrid of PBEsol with a quarter of exact exchange at short range, with spin. DFT starts from a learned potential's guess (PET-MAD or PET-OMat) where that lies near the starting structure, and from the starting structure too where the guess goes far. A few collinear magnetic orders are tried wherever a moment survives, and the relaxation keeps the starting symmetry unless such an order lowers it. All this is at 0 K, for perfectly ordered crystals, without zero-point energy, spin–orbit coupling, a Hubbard U or long-range dispersion forces. Here r²SCAN relaxes each crystal first and searches its magnetic orders. HSEsol then relaxes it again on a coarser k-mesh, and its energy is corrected to the usual mesh by the change that r²SCAN shows between the two. In HSE06, where we tested it, that leaves an error of about 2 meV per atom in an insulator, and up to 20 in a metal. Where both functionals give a crystal no moments and a gap of over 0.15 eV, and r²SCAN shows that the coarser mesh displaces its structure, that is corrected in the same way.", "caveats": ["Spin–orbit coupling, which is left out, may narrow this gap. In our tests on 266 insulators with bismuth, pooled over methods from PBE and r²SCAN to hybrids and G₀W₀, it took 0.45 eV off the gap in the median, and up to 1.7.", "HSEsol keeps HSE06's screening length, which HSE06's authors chose partly by its agreement with 13 solids' measured band gaps, and this crystal may have been among them."]}, "values": {"volume_Å3_per_atom": 13.5, "density_g_per_cm3": 9.3, "formation_energy_eV_per_atom": -2.326, "band_gap_eV": 4.49, "least_direct_gap_eV": 4.53, "magnetic_order": "none"}, "structure": {"cell": {"a": 5.604, "b": 11.702, "c": 4.942}, "sites": [["Bi", "4c", 0.25, 0, 0.2212], ["Ta", "4d", 0.634, 0.25, 0.25], ["O", "8e", 0.0839, 0.0976, 0.9137], ["O", "8e", 0.1446, 0.6954, 0.0072]], "relaxed_in": "HSEsol", "starting_structure": "a measured one from the Crystallography Open Database", "before_relaxation": {"space_group": "Pnna", "cell": {"a": 5.638, "b": 11.773, "c": 4.961}, "sites": [["Bi", "4c", 0.25, 0, 0.2208], ["Ta", "4d", 0.6371, 0.25, 0.25], ["O", "8e", 0.081, 0.093, 0.906], ["O", "8e", 0.136, 0.697, 0.037]]}}, "measured": ["Measured at an unlisted temperature: a = 5.638 Å, b = 11.773 Å and c = 4.961 Å (Lee et al., Journal of Solid State Chemistry 174, 310, 2003; COD 1532721). The relaxed volume is 1.6% smaller. In the measured cell, the relaxed fractional coordinates put every atom within 0.16 Å of its measured place."], "notes_on_the_results": {"notes": ["Relaxed BiTaO₄: space group Pnna, 24 atoms in the primitive cell, 13.50 Å³ per atom, 9.30 g/cm³", "Neighbours: Bi has 6 O (2 at 2.12, 2 at 2.29 and 2 at 2.72 Å). Ta has 6 O (2 at 1.89, 2 at 1.98 and 2 at 2.07 Å) [TaO₆ octahedron, angles 81 to 98°]. O1 has 1 Ta at 1.98 Å and 2 Bi at 2.12 and 2.29 Å. O2 has 2 Ta at 1.89 and 2.07 Å (141° apart) and 1 Bi at 2.72 Å. The shortest Bi–Bi distance is 3.55 Å, Bi–Ta 3.63 Å and Ta–Ta 3.74 Å.", "DFT ends in this structure both from the starting structure and from a learned potential's guess. Those two relaxations were in r²SCAN, from whose result HSEsol went on.", "Formation energy: −2.326 eV per atom, from rhombohedral Bi (space group R-3m), bcc Ta (space group Im-3m) and O₂ molecules.", "Magnetism: no moments.", "r²SCAN had relaxed the crystal to 13.87 Å³ per atom.", "Band gap (HSEsol): 4.49 eV, indirect, from a point near k = (0, 0, 0.33) to a point near k = (0.19, 0, 0). The least direct gap is 4.53 eV, at Γ. Spin–orbit coupling, which is left out, may narrow this gap. In our tests on 266 insulators with bismuth, pooled over methods from PBE and r²SCAN to hybrids and G₀W₀, it took 0.45 eV off the gap in the median, and up to 1.7. On this structure r²SCAN's gap is 3.66 eV, from Γ to a point near k = (0.19, 0, 0), and its least direct gap is 3.69 eV. Here k is in the reciprocal axes of the conventional cell."]}, "run_times": {"this_calculation": ["r²SCAN single point, 4 runs (24 atoms): from 8 s (8 k-points) to 71 s (24 k-points, spin-polarised) on 4 vCPUs (Intel Xeon), summing to 2.8 min.", "r²SCAN single point (24 atoms, 120 k-points): 6 s on 16 vCPUs (AMD EPYC).", "r²SCAN relaxation, 2 runs (24 atoms): 64 s (16 k-points, 10 steps) and 72 s (24 k-points, 8 steps) on 4 vCPUs (AMD EPYC).", "HSEsol relaxation (24 atoms, 8 k-points, 7 steps): 7.1 min on 16 vCPUs (AMD EPYC).", "r²SCAN single point with band energies (24 atoms, 36 k-points, bands at 71 k-points): 13 s on 16 vCPUs (AMD EPYC).", "r²SCAN single point with band energies (24 atoms, 36 k-points, bands at 16 k-points): 23 s on 4 vCPUs (Intel Xeon).", "HSEsol single point with band energies (24 atoms, 18 k-points, bands at 4 k-points): 1.7 min on 16 vCPUs (Intel Xeon).", "Together these used 2.8 vCPU-hours."]}}